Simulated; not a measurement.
{"formula": "MnSO4", "space_group": "Cmcm", "property": "surface energy and band edges", "of": {"face": "(0 1 1)", "termination": "2 O, with 2 O at 0.17 Å and S at 0.57 Å beneath it as cut"}, "method": {"name": "r²SCAN+U (U = 1.7 eV on Mn) on a slab, with HSE06 for the band edges that are marked so", "program": "dft", "known_error": "Magnets with a gap are untested, and on ten faces of other crystals ionisation energies were on average 0.8 eV too low in r²SCAN and 0.4 eV off in HSE06, and up to 1.7 and 1.1 too low. No slab in those tests had a U."}, "notes": ["The slab was started in the crystal's magnetic order, and no other was tried at the face.", "The band edges are the crystal's own, and leave out the face's states in the gap.", "The moments are sizes, for each element's outermost atoms, however deep those lie. Each is within a sphere whose radius is about 0.4 of its atom's shortest bond, so a change in that bond at the face changes the value by that alone.", "The cut breaks 10.7 Mn–O (2.11 to 2.24 Å) bonds per nm², for the two new faces together.", "With a U, the d or f electrons at a face may have several states, and no other was sought.", "The slab is bare and stoichiometric. A learned potential (PET-OMat) chose its cut and starting positions, from which r²SCAN+U relaxed it, with its middle held. A reconstruction may have been missed.", "The remaining notes are on the crystal's structure and ground state.", "In our tests on oxides of divalent Mn or Ni, the gap in r²SCAN with a U was mostly too narrow, by up to 1.8 eV.", "r²SCAN+U can choose the wrong magnetic order, or give one to a crystal that really has none."], "caution": "The crystal's structure or ground state is in some doubt; see the notes after the results.", "values": {"surface_energy_J_per_m2": 0.52, "ionisation_energy_eV": 7.45, "electron_affinity_eV": 2.6, "ionisation_energy_hse06_eV": 8.21, "electron_affinity_hse06_eV": 2.23, "gap_at_face_eV": 4.03, "filled_surface_states_above_valence_top_eV": 0.38, "empty_surface_states_below_conduction_bottom_eV": 0.44, "tensile_surface_stress_averaged_over_directions_N_per_m": 0.9, "outer_atoms_move_out_from_slab_middle_A": {"O": -0.08}, "moment_within_spheres_of_topmost_atoms_μB": {"Mn": 4.14}, "their_moment_within_spheres_in_the_crystal_μB": {"Mn": 4.25}}, "structure": {"cell": {"a": 5.285, "b": 8.078, "c": 6.826}, "sites": [["Mn", "4a", 0, 0, 0], ["S", "4c", 0, 0.3536, 0.25], ["O", "8f", 0, 0.2544, 0.0709], ["O", "8g", 0.2302, 0.4622, 0.25]], "relaxed_in": "r²SCAN+U (U = 1.7 eV on Mn)", "starting_structure": "a measured one from the Crystallography Open Database", "slab": {"atoms": 72, "thickness_A": 15.6, "surface_cell": {"a": 5.29, "b": 10.58, "gamma": 90.0}}}, "ground_state": {"method": "r²SCAN+U", "program": "dft", "energy_above_hull_meV_per_atom": 0, "magnetic_order": "antiferromagnetic"}, "notes_on_the_results": {"notes": ["The remaining notes are on the crystal's structure and ground state.", "In rougher runs, whose k-points may differ, another magnetic order has nearly the lowest one's energy, and a gap in r²SCAN+U that is about 0.6 eV narrower."]}, "run_times": {"this_property": ["The learned potential PET-OMat, first guess at the structure, which DFT may not use (12 atoms): 12 s on 4 vCPUs (AMD EPYC).", "The learned potential PET-OMat, screening and relaxations of candidate slabs, 3 runs (at most 96 atoms): from 2.0 min (1 face) to 10 min (13 faces) on 16 vCPUs (AMD EPYC), summing to 14 min.", "r²SCAN+U relaxation in a fixed cell, 8 runs (spin-polarised, cell with vacuum): from 33 s (36 atoms, 12 k-points, 5 steps) to 1.8 min (60 atoms, 12 k-points, 7 steps) on 16 vCPUs (AMD EPYC), summing to 8.8 min.", "r²SCAN+U single point, 13 runs (spin-polarised): from 13 s (24 atoms, 60 k-points) to 66 s (60 atoms, 15 k-points, cell with vacuum) on 16 vCPUs (AMD EPYC), summing to 7.0 min.", "r²SCAN+U single point, 2 runs (12 atoms, spin-polarised): 17 s (90 k-points) and 20 s (80 k-points) on 4 vCPUs (AMD EPYC).", "r²SCAN+U single point with band energies, 4 runs (spin-polarised, cell with vacuum): from 88 s (72 atoms, 8 k-points, bands at 18 k-points) to 2.6 min (60 atoms, 15 k-points, bands at 29 k-points) on 16 vCPUs (AMD EPYC), summing to 7.9 min.", "r²SCAN+U single point with band energies, 2 runs (12 atoms, bands at 1 k-point, spin-polarised): 13 s (48 k-points) and 13 s (63 k-points) on 4 vCPUs (AMD EPYC).", "HSE06 single point with band energies (12 atoms, 48 k-points, bands at 4 k-points, spin-polarised): 27 s on 16 vCPUs (AMD EPYC).", "HSE06 single point, 4 runs (6 k-points, spin-polarised, cell with vacuum): from 11 min (36 atoms) to 30 min (48 atoms) on 16 vCPUs (AMD EPYC), summing to 80 min.", "Together these used 32 vCPU-hours.", "These runs were for 4 cuts of its faces together."]}}